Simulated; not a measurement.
{"formula": "LaPdIn5", "space_group": "P4/mmm", "property": "orbital make-up of the electronic states", "method": {"name": "r²SCAN, with Löwdin's projections of the states", "program": "our DFT code", "known_error": "In our tests on 61 crystals, our DFT code and VASP agreed within 0.05 eV on a centre and 1 point on a share nine times in ten, but another choice of orbitals often changes a share by 10 to 60% of itself, and typically moves a centre by 0.1 eV, or by 0.3 for an early metal's d and 0.7 for a metal's p."}, "notes": ["Our DFT code projects the states on free atoms' orbitals, made orthogonal by Löwdin's method, and our own script averages over energy, so counts and shares are approximate.", "A shell's centre is the mean energy of the middle 80% of its filled states, over all its element's atoms, and its marks are the means around their 10% and 90% points. Its count includes its share of the bonds, so a formally empty shell has one too.", "Energies are from the Fermi level, and states are counted down to −12 eV, or −17 for La 5d, In 5s and In 5p. A shell may have gaps between its marks, so its centre is a mean and needn't be a level. Weight in a distant band can pull a mark far out, and the centre too.", "Densities of states are of both spins, and are converged to about 5%, except beside narrow peaks and in dips. Those at the Fermi level are averaged over about 0.1 eV, so beside a steep edge they take in its tail.", "The rest of the states lies in shells that aren't named, such as most elements' outer s, or in no orbital, as between the atoms. Most metals' empty p shells aren't projected on, so their neighbours' counts and shares take in part of that weight.", "The d shell of La is wide enough to take in part of the neighbours' states, so its weight in the filled states and at the Fermi level can be too high.", "The f shell of La is empty in the free atom, so its count is mixed in from other states, and its weight in the filled states and at the Fermi level depends much on the projection.", "These states are calculated without spin–orbit coupling, which would split In 5p."], "values": {"filled_shells": {"La 5d": {"electrons_per_atom": 2.5, "centre_eV": -2.48, "lower_mark_eV": -6.1, "upper_mark_eV": -0.5}, "La 4f": {"electrons_per_atom": 0.2, "centre_eV": -1.15, "lower_mark_eV": -3.8, "upper_mark_eV": -0.1}, "Pd 4d": {"electrons_per_atom": 9.3, "centre_eV": -3.6, "lower_mark_eV": -4.9, "upper_mark_eV": -2.4}, "In 5s": {"electrons_per_atom": 1.1, "centre_eV": -5.55, "lower_mark_eV": -8.1, "upper_mark_eV": -1.9}, "In 5p": {"electrons_per_atom": 1.8, "centre_eV": -3.04, "lower_mark_eV": -7.0, "upper_mark_eV": -0.7}}, "states_at_the_fermi_level_per_eV_per_atom": 0.41, "mean_states_per_eV_per_atom_in_ranges_from_the_fermi_level": {"−1.5 to 0 eV": 0.42, "−0.3 to 0 eV": 0.38, "0 to 0.3 eV": 0.43, "0 to 1.5 eV": 0.46}, "shares_at_the_fermi_level_percent": {"In 5p": 52, "La 5d": 18, "In 5s": 14, "Pd 4d": 7, "La 4f": 6, "the rest": 3}, "states_at_the_fermi_level_per_eV_per_atom_of_its_element": {"La 5d": 0.52, "La 4f": 0.17, "Pd 4d": 0.2, "In 5s": 0.08, "In 5p": 0.3}}, "structure": {"cell": {"a": 4.759, "c": 7.636}, "sites": [["La", "1a", 0, 0, 0], ["Pd", "1b", 0, 0, 0.5], ["In", "1c", 0.5, 0.5, 0], ["In", "4i", 0, 0.5, 0.3044]], "relaxed_in": "r²SCAN", "starting_structure": "a calculated one from the Alexandria database"}, "ground_state": {"method": "r²SCAN", "program": "our DFT code", "energy_above_hull_meV_per_atom": 0, "magnetic_order": "none"}, "notes_on_the_results": {"notes": ["Within 1.5 eV of the Fermi level the density of states, per eV and atom and averaged over about 0.1 eV, is highest (0.66) at −1.40 eV. Within 1.5 eV of the Fermi level it is lowest (0.30) at −0.35 eV."]}, "run_times": {"this_property": ["Our DFT code, r²SCAN single point with density of states (7 atoms, 320 k-points, 1,764-point k-mesh for the density of states): 38 s on 4 vCPUs (AMD EPYC)."]}}